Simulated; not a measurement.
{"formula": "SrPtN", "space_group": "P4/mmm", "property": "orbital make-up of the electronic states", "method": {"name": "r²SCAN, with Löwdin's projections of the states", "program": "our DFT code", "known_error": "In our tests on 61 crystals, our DFT code and VASP agreed within 0.05 eV on a centre and 1 point on a share nine times in ten, but another choice of orbitals often changes a share by 10 to 60% of itself, and typically moves a centre by 0.1 eV, or by 0.3 for an early metal's d and 0.7 for a metal's p."}, "notes": ["Our DFT code projects the states on free atoms' orbitals, made orthogonal by Löwdin's method, and our own script averages over energy, so counts and shares are approximate.", "A shell's centre is the mean energy of the middle 80% of its filled states, over all its element's atoms, and its marks are the means around their 10% and 90% points. Its count includes its share of the bonds, so a formally empty shell has one too.", "What a shell has below the lowest energy that is counted, as in the 2s bands of N, O and F, is left out, so its count can be short.", "Energies are from the Fermi level, and states are counted down to −12 eV. A shell may have gaps between its marks, so its centre is a mean and needn't be a level. Weight in a distant band can pull a mark far out, and the centre too.", "Densities of states are of both spins, and are converged to about 5%, except beside narrow peaks and in dips. Those at the Fermi level are averaged over about 0.1 eV, so beside a steep edge they take in its tail.", "The rest of the states lies in shells that aren't named, such as most elements' outer s, or in no orbital, as between the atoms. Most metals' empty p shells aren't projected on, so their neighbours' counts and shares take in part of that weight.", "The empty d shell of Sr is projected on for the shares, and not for the counts.", "The d shell of Sr is wide enough to take in part of the neighbours' states, so its weight at the Fermi level can be too high.", "These states are calculated without spin–orbit coupling, which would split Pt 5d."], "structure": {"cell": {"a": 3.87, "c": 3.808}, "sites": [["Sr", "1a", 0, 0, 0], ["Pt", "1d", 0.5, 0.5, 0.5], ["N", "1c", 0.5, 0.5, 0]], "relaxed_in": "r²SCAN", "starting_structure": "a calculated one from the Alexandria database"}, "values": {"filled_shells": {"Pt 5d": {"electrons_per_atom": 8.6, "centre_eV": -3.94, "lower_mark_eV": -6.4, "upper_mark_eV": -2.1}, "N 2p": {"electrons_per_atom": 4.4, "centre_eV": -4.68, "lower_mark_eV": -7.6, "upper_mark_eV": -1.3}}, "states_at_the_fermi_level_per_eV_per_atom": 0.31, "mean_states_per_eV_per_atom_in_ranges_from_the_fermi_level": {"−1.5 to 0 eV": 0.27, "−0.3 to 0 eV": 0.3, "0 to 0.3 eV": 0.34, "0 to 1.5 eV": 0.42}, "shares_at_the_fermi_level_percent": {"Pt 5d": 37, "N 2p": 35, "Sr 4d": 21, "the rest": 7}, "states_at_the_fermi_level_per_eV_per_atom_of_its_element": {"Sr 4d": 0.19, "Pt 5d": 0.34, "N 2p": 0.32}}, "ground_state": {"method": "r²SCAN", "program": "our DFT code", "energy_above_hull_meV_per_atom": 21, "magnetic_order": "none"}, "notes_on_the_results": {"notes": ["Within 1.5 eV of the Fermi level the density of states, per eV and atom and averaged over about 0.1 eV, is highest (0.50) at +0.75 eV. Within 1.5 eV of the Fermi level it is lowest (0.26) at −1.35 eV.", "The remaining notes are on the crystal's structure and ground state.", "The crystal lies 21 meV per atom above another structure of this formula, one from Alexandria in space group P4_2/mmc."]}, "run_times": {"this_property": ["Our DFT code, r²SCAN single point with density of states, 2 runs (3 atoms, 9×9×9 k-mesh, 17×17×17 k-mesh for the density of states): 11 to 13 s each on 4 vCPUs (AMD EPYC).", "Of these, the runs added for the analysis of the shells (methods run: r²SCAN) used 44 vCPU-seconds.", "Of these, the runs added for the analysis of the Fermi level (methods run: r²SCAN) used 52 vCPU-seconds.", "A calculation may also rest on runs that weren't added for it."]}}